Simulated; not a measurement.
{"formula": "TmHBrCl", "space_group": "P6_3mc", "property": "electric field gradients and quadrupole couplings", "method": {"name": "r²SCAN+rVV10", "program": "our DFT code", "known_error": "In our tests on 74 crystals, 83 quadrupole couplings of various elements lay typically 10% from the measured ones, and within 25% four times in five, though small ones can be far off."}, "notes": ["The gradients are for atoms at rest. Vzz is the tensor's principal value of largest size. A coupling is the size of eQVzz/h, for the isotope's tabulated quadrupole moment Q (Stone, IAEA, INDC(NDS)-0833, 2021).", "Our tests had no ²H.", "Any hyperfine field from the 4f moments of Tm is left out.", "The remaining notes are on the crystal's structure and ground state.", "Tm is calculated as trivalent, with its 4f electrons held in the core, so their moment and levels are left out. Its PAW file is pslibrary's, regenerated with an added f projector that was set by agreement with VASP.", "Tm's empty 4f level may really lie below the conduction band, and narrow the gap.", "The gap in r²SCAN+rVV10 is usually too narrow, unless a real 4f level lies inside it."], "values": {"sites": {"Tm": {"Vzz_1e21_V_per_m2": null}, "H": {"Vzz_1e21_V_per_m2": -0.57, "asymmetry": 0.0, "isotope": "2H", "quadrupole_coupling_size_MHz": 0.039, "highest_NQR_line_MHz": 0.029}, "Br": {"Vzz_1e21_V_per_m2": 5.53, "asymmetry": 0.0, "isotope": "79Br", "quadrupole_coupling_size_MHz": 41.3, "highest_NQR_line_MHz": 20.6}, "Cl": {"Vzz_1e21_V_per_m2": 0.52, "asymmetry": 0.0, "Vzz_axis": "along c", "isotope": "35Cl", "quadrupole_coupling_size_MHz": 1.03, "highest_NQR_line_MHz": 0.515}}}, "structure": {"cell": {"a": 3.692, "c": 13.44}, "sites": [["Tm", "2a", 0, 0, 0], ["H", "2b", "1/3", "2/3", 0.0013], ["Br", "2b", "1/3", "2/3", 0.6421], ["Cl", "2b", "1/3", "2/3", 0.3727]], "relaxed_in": "r²SCAN+rVV10", "starting_structure": "a calculated one from the Open Quantum Materials Database"}, "ground_state": {"method": "r²SCAN+rVV10", "program": "our DFT code", "energy_above_hull_meV_per_atom": 2, "magnetic_order_without_4f_moments": "none"}, "notes_on_the_results": {"notes": ["In 10²¹ V/m², Vzz comes out as +11.6 (asymmetry 0.00) at Tm. That isn't given as a value, since the 4f electrons are frozen as a round shell, which leaves out their own gradient.", "By Löwdin's projections, Cl's p orbital along the axis of Vzz holds 1.79 electrons, and the two across it 1.80 each on average. These counts move charge from anions to cations, so they compare only between sites with like neighbours, and to about 0.03 electron. In our tests an imbalance of under 0.2 electron followed the gradient poorly."]}, "run_times": {"this_property": ["Our DFT code, r²SCAN+rVV10 single point with electric field gradients (8 atoms, 300 k-points): 13 s on 4 vCPUs (Intel Xeon).", "Our DFT code, r²SCAN+rVV10 single point (8 atoms, 300 k-points): 17 s on 4 vCPUs (Intel Xeon).", "Together these used 2.0 vCPU-minutes."]}}